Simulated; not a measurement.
{"material": "amorphous Si₀.₈In₀.₂O₁.₉ on Si", "family": "amorphous insulators on silicon, germanium and other cubic channels", "design": {"channel": "Si", "host": "Si", "guest": "In", "share": 0.2, "nitrogen": 0}, "what": "one periodic stack of amorphous Si₀.₈In₀.₂O₁.₉ and Si(001), with two interfaces", "formula": "In8O92Si120", "method": "A stack is periodic, with two abrupt interfaces on Si(001), and has no native oxide, interlayer, hydrogen or fixed charge. The insulator has just enough extra anions to take the electrons of the faces' cut bonds. The insulator was melted and quenched between the faces by the learned potential PET-MAD, with every mass set to 25 u, under restraints that keep the channel whole, its back bonds free of anions, the anions apart and the film unpolarised. Then r²SCAN relaxed it for up to about eight steps at one k-point, with the channel's inner planes held, and lined up the two sides by the potentials at their atoms. The insulator's edges are medians over 6 cells of the glass alone, which PET-MAD quenched and r²SCAN relaxed. They are from PBE0 with 1/ε∞ of exact exchange, in one snapshot of PET-MAD's zero-point and 300 K vibrations. The channel's edges are HSE06's at r²SCAN's lattice, with the valence edge raised as spin–orbit coupling raises r²SCAN's. The code is our DFT code, but for the channel's lattice and spin–orbit shift and the glass's ε∞, which are VASP's.", "check_against_measurements": {"summary": "This method failed its check, against internal photoemission from one group on 12 channels and photoemission from seven groups on silicon. Between channels, a change in the insulator's conduction edge over the channel's valence edge was 0.68 eV off (root mean square), where 0.5 was allowed and predicting no change gives 0.70. A change of insulator was 0.69 eV off for electrons, against 0.64, and 0.87 for holes, against 0.92. Without silica, both were about twice as far off as predicting no change. Against internal photoemission, the conduction edges of insulators other than silica lay 0.5 eV too low on silicon, on average, and 0.5 eV too high on germanium. Barriers for holes were 0.7 eV too high on average, and Al₂O₃'s and HfO₂'s on silicon 0.9 to 2.3 eV too high. Nine of the alloy channels weren't compared, SiGe among them. The channel's gap, which the barrier for electrons subtracts, is unchecked, as are the density, the permittivity and the bonds.", "properties": {}}, "caveats": ["The potential feels no long-range field, and it sets where the ions near the interface end up, and so the interface's dipole. Melting eight pairs again in r²SCAN moved their mean barriers by up to 0.7 eV, and the standard errors leave that out.", "A stack has a gap if r²SCAN gives it over 0.3 eV at its one k-point. The others are averaged in, and the mean is unsound if they are the majority.", "By our own rule, a cell is partly crystallised if its cations' strongest Bragg peak is over half a perfect crystal's. Glassy ones have 0.15 to 0.4 of it, and some lie between.", "The hybrid's gaps of these glasses can miss those of real films by about 2 eV either way. Silica's is 9.9 eV against a measured 8.9 (Afanas'ev and Stesmans, 2000)."], "against_photoemission": "This very pair wasn't compared. In the check's SiO₂ on Si, the insulator's conduction edge over the channel's valence edge is 0.11 eV below the median of 3 series of measurements (whose values span 0.2 eV), and the barrier for holes is 1.13 eV above the median of 5 series of measurements (whose values span 0.5 eV). This design may miss by another amount.", "this_stack": {"electron_barrier_ev": null, "hole_barrier_ev": null, "r2scan_gap_at_one_k_point_ev": 0.21}, "mean_of_all_stacks": {"electron_barrier_ev": null, "hole_barrier_ev": null, "percent_with_a_gap": 20.0}, "partly_crystallised": false, "strongest_bragg_peak_of_the_cations": 0.176, "mean_atom_of_the_channel_faces": {"bonds_to_insulator_anions": 2.25, "bonds_to_insulator_cations": 0.0, "bonds_along_the_face": 0.0, "share_with_under_four_bonds": 0.0}, "largest_force_left_ev_angstrom": 0.498, "quench_ps": 13.8, "structure_from_learned_potential": {"lattice_angstrom": [[10.88, 0.0, 0.0], [0.0, 10.88, 0.0], [0.0, 0.0, 32.058]], "sites_fractional": [["Si", 0.0243, 0.0494, 0.4286], ["Si", 0.2494, 0.2405, 0.4256], ["Si", 0.9866, 0.4571, 0.4266], ["Si", 0.2719, 0.7696, 0.4248], ["Si", 0.486, 0.9644, 0.421], ["Si", 0.7607, 0.2852, 0.4432], ["Si", 0.5911, 0.4711, 0.4422], ["Si", 0.7259, 0.721, 0.4255], ["Si", 0.1337, 0.3726, 0.3818], ["Si", 0.3836, 0.1228, 0.3837], ["Si", 0.1199, 0.8815, 0.3862], ["Si", 0.3694, 0.6323, 0.3792], ["Si", 0.6377, 0.3602, 0.3814], ["Si", 0.8763, 0.1298, 0.3812], ["Si", 0.6289, 0.8626, 0.3797], ["Si", 0.879, 0.6146, 0.3866], ["Si", 0.002, 0.2513, 0.3391], ["Si", 0.2493, 0.0006, 0.3412], ["Si", 0.9995, 0.7489, 0.3429], ["Si", 0.2508, 0.5013, 0.3394], ["Si", 0.5016, 0.2477, 0.34], ["Si", 0.7523, 0.9997, 0.3404], ["Si", 0.4994, 0.7467, 0.3377], ["Si", 0.7535, 0.4989, 0.3404], ["Si", 0.125, 0.125, 0.2969], ["Si", 0.375, 0.375, 0.2969], ["Si", 0.125, 0.625, 0.2969], ["Si", 0.375, 0.875, 0.2969], ["Si", 0.625, 0.125, 0.2969], ["Si", 0.875, 0.375, 0.2969], ["Si", 0.625, 0.625, 0.2969], ["Si", 0.875, 0.875, 0.2969], ["Si", 0.0, 0.0, 0.2545], ["Si", 0.25, 0.25, 0.2545], ["Si", 0.0, 0.5, 0.2545], ["Si", 0.25, 0.75, 0.2545], ["Si", 0.5, 0.0, 0.2545], ["Si", 0.75, 0.25, 0.2545], ["Si", 0.5, 0.5, 0.2545], ["Si", 0.75, 0.75, 0.2545], ["Si", 0.125, 0.375, 0.2121], ["Si", 0.375, 0.125, 0.2121], ["Si", 0.125, 0.875, 0.2121], ["Si", 0.375, 0.625, 0.2121], ["Si", 0.625, 0.375, 0.2121], ["Si", 0.875, 0.125, 0.2121], ["Si", 0.625, 0.875, 0.2121], ["Si", 0.875, 0.625, 0.2121], ["Si", 0.0, 0.25, 0.1697], ["Si", 0.25, 0.0, 0.1697], ["Si", 0.0, 0.75, 0.1697], ["Si", 0.25, 0.5, 0.1697], ["Si", 0.5, 0.25, 0.1697], ["Si", 0.75, 0.0, 0.1697], ["Si", 0.5, 0.75, 0.1697], ["Si", 0.75, 0.5, 0.1697], ["Si", 0.125, 0.125, 0.1273], ["Si", 0.375, 0.375, 0.1273], ["Si", 0.125, 0.625, 0.1273], ["Si", 0.375, 0.875, 0.1273], ["Si", 0.625, 0.125, 0.1273], ["Si", 0.875, 0.375, 0.1273], ["Si", 0.625, 0.625, 0.1273], ["Si", 0.875, 0.875, 0.1273], ["Si", 0.9953, 0.0058, 0.0857], ["Si", 0.2457, 0.2514, 0.0825], ["Si", 0.9956, 0.5074, 0.0829], ["Si", 0.2452, 0.749, 0.0864], ["Si", 0.4983, 0.0047, 0.0856], ["Si", 0.7512, 0.2524, 0.0851], ["Si", 0.4933, 0.5135, 0.0857], ["Si", 0.7484, 0.7486, 0.0833], ["Si", 0.1167, 0.3821, 0.0397], ["Si", 0.3823, 0.1292, 0.0404], ["Si", 0.1112, 0.8688, 0.0466], ["Si", 0.3735, 0.6399, 0.0428], ["Si", 0.6382, 0.3998, 0.0488], ["Si", 0.8781, 0.133, 0.0412], ["Si", 0.6155, 0.8747, 0.0438], ["Si", 0.8748, 0.6337, 0.0385], ["Si", 0.9731, 0.2762, 0.9941], ["Si", 0.2612, 0.9713, 0.0095], ["Si", 0.9669, 0.7914, 0.9946], ["Si", 0.2695, 0.4924, 0.0023], ["Si", 0.4954, 0.2972, 0.0065], ["Si", 0.7559, 0.993, 0.0054], ["Si", 0.4837, 0.8047, 0.9886], ["Si", 0.7079, 0.4004, 0.9788], ["O", 0.3224, 0.5046, 0.8424], ["O", 0.0361, 0.1373, 0.5677], ["O", 0.3538, 0.3038, 0.7778], ["O", 0.9753, 0.8238, 0.5063], ["Si", 0.239, 0.6851, 0.6416], ["O", 0.6243, 0.6154, 0.4378], ["In", 0.9697, 0.2292, 0.6749], ["O", 0.5629, 0.9955, 0.4627], ["O", 0.1028, 0.6368, 0.5348], ["O", 0.3521, 0.3208, 0.9231], ["Si", 0.6478, 0.6384, 0.7185], ["O", 0.3959, 0.0195, 0.6492], ["O", 0.9334, 0.9009, 0.618], ["O", 0.6901, 0.393, 0.4702], ["O", 0.8796, 0.8444, 0.8818], ["O", 0.0232, 0.7849, 0.9469], ["O", 0.2209, 0.7081, 0.4669], ["O", 0.122, 0.8379, 0.8731], ["O", 0.9456, 0.2569, 0.8033], ["In", 0.0339, 0.9843, 0.5298], ["O", 0.3551, 0.748, 0.6176], ["O", 0.4882, 0.8633, 0.7872], ["O", 0.1471, 0.1345, 0.4337], ["O", 0.6521, 0.3497, 0.672], ["O", 0.0574, 0.2326, 0.952], ["O", 0.3678, 0.0662, 0.7935], ["O", 0.3411, 0.8561, 0.991], ["O", 0.6913, 0.5137, 0.9461], ["Si", 0.3721, 0.1915, 0.9011], ["O", 0.4997, 0.6302, 0.7222], ["Si", 0.1212, 0.1037, 0.935], ["O", 0.5699, 0.3099, 0.7461], ["In", 0.0442, 0.9207, 0.7274], ["O", 0.5019, 0.5691, 0.8949], ["O", 0.8072, 0.0663, 0.7751], ["Si", 0.1323, 0.1501, 0.605], ["O", 0.5524, 0.7952, 0.569], ["O", 0.5421, 0.1781, 0.5122], ["O", 0.7431, 0.1574, 0.4693], ["O", 0.6888, 0.0644, 0.9665], ["O", 0.1126, 0.274, 0.6333], ["Si", 0.425, 0.0402, 0.698], ["O", 0.8097, 0.2858, 0.7338], ["O", 0.6833, 0.9941, 0.5331], ["O", 0.5972, 0.3008, 0.9671], ["O", 0.9703, 0.0454, 0.4742], ["O", 0.2951, 0.2942, 0.4708], ["Si", 0.8212, 0.9774, 0.6401], ["O", 0.381, 0.4232, 0.7076], ["Si", 0.6381, 0.0796, 0.4945], ["Si", 0.3224, 0.1964, 0.8105], ["Si", 0.3931, 0.0721, 0.6021], ["O", 0.376, 0.8725, 0.4364], ["O", 0.5232, 0.639, 0.8173], ["In", 0.7123, 0.9498, 0.7367], ["O", 0.5055, 0.1671, 0.5934], ["O", 0.2363, 0.1232, 0.9038], ["Si", 0.6007, 0.6206, 0.9289], ["O", 0.6623, 0.3254, 0.5661], ["Si", 0.6862, 0.3643, 0.72], ["O", 0.2836, 0.6447, 0.6878], ["Si", 0.3661, 0.5672, 0.7193], ["Si", 0.4037, 0.8071, 0.5741], ["Si", 0.3585, 0.9296, 0.7762], ["Si", 0.4258, 0.3032, 0.7335], ["Si", 0.2214, 0.534, 0.8041], ["O", 0.5205, 0.6716, 0.9678], ["O", 0.6742, 0.7477, 0.7566], ["In", 0.7433, 0.2966, 0.6204], ["O", 0.1261, 0.4247, 0.7954], ["Si", 0.5891, 0.7614, 0.7997], ["O", 0.2079, 0.5286, 0.9576], ["Si", 0.0743, 0.3077, 0.8226], ["Si", 0.8868, 0.186, 0.763], ["Si", 0.5911, 0.0149, 0.9318], ["Si", 0.0095, 0.8688, 0.9045], ["Si", 0.2126, 0.775, 0.84], ["O", 0.1755, 0.1979, 0.8183], ["O", 0.2457, 0.8612, 0.7999], ["O", 0.1461, 0.6521, 0.8221], ["O", 0.5651, 0.0182, 0.7093], ["O", 0.8987, 0.3846, 0.6454], ["O", 0.7013, 0.9384, 0.6129], ["O", 0.5291, 0.8942, 0.9506], ["O", 0.046, 0.4982, 0.4705], ["O", 0.3916, 0.9554, 0.5714], ["O", 0.1105, 0.0404, 0.6414], ["O", 0.8702, 0.6055, 0.5114], ["In", 0.8331, 0.6454, 0.631], ["O", 0.8556, 0.8911, 0.9878], ["O", 0.9914, 0.4255, 0.5495], ["O", 0.3819, 0.392, 0.9995], ["O", 0.3356, 0.7358, 0.5368], ["O", 0.2732, 0.1518, 0.5909], ["O", 0.7009, 0.6924, 0.6769], ["O", 0.763, 0.7858, 0.4693], ["O", 0.1349, 0.7943, 0.6501], ["O", 0.9, 0.3365, 0.4381], ["O", 0.2993, 0.5769, 0.7644], ["O", 0.8505, 0.3497, 0.9758], ["Si", 0.4248, 0.6108, 0.8548], ["O", 0.0626, 0.3537, 0.8703], ["Si", 0.236, 0.651, 0.5134], ["O", 0.4837, 0.1117, 0.9206], ["Si", 0.0841, 0.9028, 0.6199], ["O", 0.1741, 0.0375, 0.9755], ["O", 0.3426, 0.7349, 0.8621], ["O", 0.4625, 0.4622, 0.466], ["O", 0.7072, 0.5084, 0.7336], ["O", 0.6851, 0.7255, 0.9076], ["Si", 0.0018, 0.5373, 0.5175], ["In", 0.1915, 0.4058, 0.9111], ["In", 0.0492, 0.4473, 0.6085], ["O", 0.7799, 0.7859, 0.5534], ["O", 0.4004, 0.2149, 0.8525], ["O", 0.3391, 0.9435, 0.726], ["O", 0.1415, 0.8966, 0.5746], ["O", 0.1837, 0.5685, 0.6187], ["O", 0.2785, 0.5095, 0.5114], ["O", 0.3868, 0.1817, 0.7081], ["Si", 0.7317, 0.8397, 0.8793], ["O", 0.9994, 0.1481, 0.7307], ["O", 0.0185, 0.0153, 0.9146], ["Si", 0.8502, 0.7532, 0.5095], ["O", 0.6889, 0.8149, 0.8316], ["Si", 0.3662, 0.3999, 0.4978], ["O", 0.4251, 0.353, 0.5415], ["Si", 0.5351, 0.2598, 0.5541], ["Si", 0.6735, 0.881, 0.5666], ["O", 0.6708, 0.9703, 0.8918], ["O", 0.8318, 0.9355, 0.6884], ["O", 0.8346, 0.1284, 0.6392]]}, "structure_after_r2scan": {"lattice_angstrom": [[10.88, 0.0, 0.0], [0.0, 10.88, 0.0], [0.0, 0.0, 32.058]], "sites_fractional": [["Si", 0.044, 0.0227, 0.424], ["Si", 0.2496, 0.2318, 0.4229], ["Si", 0.9973, 0.4398, 0.4267], ["Si", 0.297, 0.7514, 0.4197], ["Si", 0.498, 0.9581, 0.4203], ["Si", 0.8112, 0.2335, 0.4459], ["Si", 0.6128, 0.4429, 0.4425], ["Si", 0.7349, 0.7037, 0.4289], ["Si", 0.1391, 0.3658, 0.3794], ["Si", 0.3896, 0.1159, 0.3838], ["Si", 0.1402, 0.8647, 0.382], ["Si", 0.408, 0.5936, 0.377], ["Si", 0.5759, 0.4212, 0.3737], ["Si", 0.8774, 0.1217, 0.385], ["Si", 0.6381, 0.8494, 0.3813], ["Si", 0.8836, 0.6019, 0.388], ["Si", 0.9981, 0.2476, 0.3398], ["Si", 0.2538, 0.0007, 0.3395], ["Si", 0.9999, 0.743, 0.3424], ["Si", 0.252, 0.5011, 0.3379], ["Si", 0.4977, 0.2483, 0.3394], ["Si", 0.7519, 0.9961, 0.3415], ["Si", 0.5017, 0.7469, 0.3369], ["Si", 0.7501, 0.5033, 0.3396], ["Si", 0.125, 0.125, 0.2969], ["Si", 0.375, 0.375, 0.2969], ["Si", 0.125, 0.625, 0.2969], ["Si", 0.375, 0.875, 0.2969], ["Si", 0.625, 0.125, 0.2969], ["Si", 0.875, 0.375, 0.2969], ["Si", 0.625, 0.625, 0.2969], ["Si", 0.875, 0.875, 0.2969], ["Si", 0.0, 0.0, 0.2545], ["Si", 0.25, 0.25, 0.2545], ["Si", 0.0, 0.5, 0.2545], ["Si", 0.25, 0.75, 0.2545], ["Si", 0.5, 0.0, 0.2545], ["Si", 0.75, 0.25, 0.2545], ["Si", 0.5, 0.5, 0.2545], ["Si", 0.75, 0.75, 0.2545], ["Si", 0.125, 0.375, 0.2121], ["Si", 0.375, 0.125, 0.2121], ["Si", 0.125, 0.875, 0.2121], ["Si", 0.375, 0.625, 0.2121], ["Si", 0.625, 0.375, 0.2121], ["Si", 0.875, 0.125, 0.2121], ["Si", 0.625, 0.875, 0.2121], ["Si", 0.875, 0.625, 0.2121], ["Si", 0.0, 0.25, 0.1697], ["Si", 0.25, 0.0, 0.1697], ["Si", 0.0, 0.75, 0.1697], ["Si", 0.25, 0.5, 0.1697], ["Si", 0.5, 0.25, 0.1697], ["Si", 0.75, 0.0, 0.1697], ["Si", 0.5, 0.75, 0.1697], ["Si", 0.75, 0.5, 0.1697], ["Si", 0.125, 0.125, 0.1273], ["Si", 0.375, 0.375, 0.1273], ["Si", 0.125, 0.625, 0.1273], ["Si", 0.375, 0.875, 0.1273], ["Si", 0.625, 0.125, 0.1273], ["Si", 0.875, 0.375, 0.1273], ["Si", 0.625, 0.625, 0.1273], ["Si", 0.875, 0.875, 0.1273], ["Si", 0.9932, 0.0054, 0.0854], ["Si", 0.2453, 0.2494, 0.0826], ["Si", 0.9968, 0.5018, 0.0829], ["Si", 0.2436, 0.7484, 0.0864], ["Si", 0.499, 0.0032, 0.0855], ["Si", 0.7497, 0.2538, 0.0847], ["Si", 0.4924, 0.514, 0.0848], ["Si", 0.7435, 0.7494, 0.0835], ["Si", 0.1141, 0.3744, 0.0388], ["Si", 0.3804, 0.1266, 0.0409], ["Si", 0.1084, 0.8671, 0.047], ["Si", 0.3693, 0.6395, 0.0413], ["Si", 0.6397, 0.4024, 0.0479], ["Si", 0.87, 0.1272, 0.0406], ["Si", 0.61, 0.8704, 0.0429], ["Si", 0.8696, 0.627, 0.0408], ["Si", 0.9654, 0.2672, 0.9944], ["Si", 0.2583, 0.9689, 0.0099], ["Si", 0.9605, 0.7849, 0.9963], ["Si", 0.2662, 0.4876, 0.0025], ["Si", 0.491, 0.2928, 0.0068], ["Si", 0.7479, 0.9868, 0.0044], ["Si", 0.4729, 0.786, 0.9909], ["Si", 0.7005, 0.3881, 0.9774], ["O", 0.3108, 0.4964, 0.8397], ["O", 0.0349, 0.1412, 0.5646], ["O", 0.3272, 0.2983, 0.7794], ["O", 0.9409, 0.826, 0.53], ["Si", 0.2059, 0.6882, 0.6427], ["O", 0.6497, 0.5882, 0.4458], ["In", 0.9478, 0.2214, 0.6724], ["O", 0.5709, 0.0046, 0.4614], ["O", 0.1108, 0.6352, 0.5305], ["O", 0.3227, 0.2863, 0.931], ["Si", 0.6235, 0.6332, 0.7167], ["O", 0.3847, 0.0151, 0.6518], ["O", 0.9172, 0.9011, 0.6175], ["O", 0.7169, 0.3457, 0.4567], ["O", 0.8691, 0.8297, 0.8824], ["O", 0.0124, 0.769, 0.9481], ["O", 0.2246, 0.7041, 0.4609], ["O", 0.111, 0.8306, 0.875], ["O", 0.9261, 0.2541, 0.8041], ["In", 0.0327, 0.9834, 0.5295], ["O", 0.3177, 0.7439, 0.615], ["O", 0.4795, 0.8639, 0.7909], ["O", 0.1503, 0.1254, 0.4343], ["O", 0.6173, 0.3336, 0.6767], ["O", 0.0468, 0.2232, 0.9506], ["O", 0.3505, 0.0629, 0.7969], ["O", 0.3349, 0.8561, 0.9893], ["O", 0.6827, 0.4979, 0.9436], ["Si", 0.352, 0.1696, 0.9029], ["O", 0.4762, 0.6231, 0.7217], ["Si", 0.1086, 0.0888, 0.9354], ["O", 0.5437, 0.3167, 0.7515], ["In", 0.0304, 0.9292, 0.7309], ["O", 0.4901, 0.554, 0.8936], ["O", 0.7954, 0.0597, 0.7755], ["Si", 0.1189, 0.1587, 0.6049], ["O", 0.5215, 0.7884, 0.5746], ["O", 0.5601, 0.1742, 0.5158], ["O", 0.7751, 0.129, 0.4813], ["O", 0.6791, 0.0507, 0.9641], ["O", 0.0865, 0.2823, 0.6317], ["Si", 0.4141, 0.0374, 0.7006], ["O", 0.7828, 0.283, 0.7371], ["O", 0.6692, 0.9687, 0.5356], ["O", 0.5905, 0.2865, 0.967], ["O", 0.9946, 0.984, 0.4686], ["O", 0.2911, 0.2989, 0.4666], ["Si", 0.8019, 0.9667, 0.6411], ["O", 0.3542, 0.4178, 0.7088], ["Si", 0.6475, 0.0675, 0.4983], ["Si", 0.3002, 0.1925, 0.8132], ["Si", 0.3805, 0.0727, 0.6053], ["O", 0.3927, 0.8592, 0.4352], ["O", 0.5081, 0.6331, 0.8163], ["In", 0.6991, 0.9437, 0.7379], ["O", 0.4982, 0.1616, 0.5955], ["O", 0.2179, 0.0962, 0.9013], ["Si", 0.5895, 0.6051, 0.9278], ["O", 0.6337, 0.3418, 0.5712], ["Si", 0.66, 0.3597, 0.7233], ["O", 0.2631, 0.6422, 0.6866], ["Si", 0.3409, 0.5632, 0.7189], ["Si", 0.3747, 0.8111, 0.5746], ["Si", 0.3474, 0.9261, 0.7796], ["Si", 0.4025, 0.3015, 0.736], ["Si", 0.2031, 0.5281, 0.8045], ["O", 0.5144, 0.655, 0.9674], ["O", 0.6516, 0.7427, 0.7543], ["In", 0.7047, 0.2833, 0.6247], ["O", 0.106, 0.4199, 0.7962], ["Si", 0.5764, 0.7546, 0.7997], ["O", 0.2044, 0.5198, 0.9572], ["Si", 0.0547, 0.3038, 0.8239], ["Si", 0.8672, 0.1848, 0.7637], ["Si", 0.5782, 0.9946, 0.9314], ["Si", 0.9968, 0.8547, 0.9064], ["Si", 0.2006, 0.7663, 0.842], ["O", 0.1527, 0.191, 0.8193], ["O", 0.2358, 0.8535, 0.8022], ["O", 0.1306, 0.6461, 0.8239], ["O", 0.5557, 0.0201, 0.7107], ["O", 0.8643, 0.3737, 0.6452], ["O", 0.6844, 0.9159, 0.6153], ["O", 0.5251, 0.8727, 0.9515], ["O", 0.053, 0.5043, 0.468], ["O", 0.3732, 0.9605, 0.573], ["O", 0.0854, 0.0512, 0.6417], ["O", 0.8736, 0.5986, 0.5122], ["In", 0.8036, 0.6376, 0.6279], ["O", 0.8506, 0.885, 0.9884], ["O", 0.0032, 0.4211, 0.5463], ["O", 0.3849, 0.3943, 0.9987], ["O", 0.3225, 0.7519, 0.5324], ["O", 0.2643, 0.16, 0.5977], ["O", 0.6737, 0.6848, 0.6741], ["O", 0.7683, 0.779, 0.4716], ["O", 0.115, 0.8067, 0.6542], ["O", 0.9401, 0.3108, 0.4467], ["O", 0.2718, 0.5758, 0.7633], ["O", 0.8446, 0.341, 0.9747], ["Si", 0.4116, 0.5997, 0.8543], ["O", 0.0473, 0.3501, 0.8714], ["Si", 0.2413, 0.6521, 0.5078], ["O", 0.4671, 0.0872, 0.9186], ["Si", 0.0664, 0.9102, 0.6214], ["O", 0.1678, 0.0375, 0.9771], ["O", 0.3304, 0.7236, 0.8634], ["O", 0.4968, 0.4211, 0.4722], ["O", 0.6869, 0.5057, 0.7321], ["O", 0.6738, 0.7074, 0.905], ["Si", 0.0082, 0.5356, 0.5153], ["In", 0.1668, 0.3812, 0.9178], ["In", 0.0076, 0.4501, 0.6081], ["O", 0.7357, 0.7449, 0.5556], ["O", 0.3751, 0.2164, 0.8556], ["O", 0.3318, 0.9395, 0.7292], ["O", 0.1354, 0.9049, 0.5781], ["O", 0.1331, 0.5777, 0.6228], ["O", 0.3051, 0.5189, 0.5057], ["O", 0.3722, 0.1776, 0.7105], ["Si", 0.7213, 0.8234, 0.8783], ["O", 0.9773, 0.151, 0.7298], ["O", 0.0012, 0.0001, 0.9186], ["Si", 0.8334, 0.7415, 0.5161], ["O", 0.686, 0.7998, 0.8295], ["Si", 0.3707, 0.391, 0.496], ["O", 0.4012, 0.3287, 0.5409], ["Si", 0.5232, 0.2558, 0.5555], ["Si", 0.6493, 0.8592, 0.5695], ["O", 0.6554, 0.9514, 0.8904], ["O", 0.8181, 0.9244, 0.6893], ["O", 0.806, 0.1181, 0.6399]]}, "definitions": "The barrier for holes is the channel's valence edge less the insulator's, and that for electrons is the insulator's conduction edge less the channel's. By our own rule, the glass's valence edge passes over one filled level for every 20 anions, which in oxides usually puts it 0.2 to 0.7 eV under the highest, and with nitrogen can put it further. Its conduction edge passes over up to as many empty levels that are spread over fewer than ten atoms.", "notes_on_the_results": {"why_null": "Most of this design's stacks have no gap, so charge can cross their interfaces and pin the line-up. The mean barriers are left null, as are those of each stack with no gap."}, "run_times": ["r²SCAN and HSE06 on the channel's crystal in our DFT code (8 atoms): 26 s on 16 vCPUs (Intel Xeon).", "melt, quench and vibrations of the glass with PET-MAD, 6 runs (116 atoms): 4,463 to 4,695 s each on 4 vCPUs (AMD EPYC).", "r²SCAN relaxation of the glass in our DFT code, 6 runs (116 atoms): 132 to 743 s each on 16 vCPUs (AMD EPYC, Intel Xeon).", "levels of the glass in our DFT code, once with HSE06 and twice with dielectric-dependent PBE0, 6 runs (116 atoms): 223 to 407 s each on 16 vCPUs (AMD EPYC).", "melt and quench of the insulator on the channel with PET-MAD, 10 runs (220 atoms): 550 to 1,349 s each on 16 vCPUs (AMD EPYC, Intel Xeon).", "r²SCAN relaxation of the stack in our DFT code, 10 runs (220 atoms): 84 to 249 s each on 16 vCPUs (AMD EPYC, Intel Xeon)."]}